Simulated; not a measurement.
{"formula": "LiPbCrO4", "space_group": "Imma", "property": "orbital make-up of the electronic states", "method": {"name": "r²SCAN+U (U = 1 eV on Cr), with Löwdin's projections of the states", "program": "our DFT code", "known_error": "In our tests on eleven compounds of Cr to Ni, VASP's U, which acts on other orbitals than our DFT code's, gave the d states 1 to 9 points more of the valence edge, in one made the lowest empty state another band's, and moved the d states' centre up by up to 0.4 eV and the anion's p down by up to 0.6 in the five where those were compared, while another choice of orbitals often changes a share by 10 to 60% of itself."}, "notes": ["Our DFT code projects the states on free atoms' orbitals, made orthogonal by Löwdin's method, and our own script averages over energy, so counts and shares are approximate.", "A shell's centre is the mean energy of the middle 80% of its filled states, over all its element's atoms, and its marks are the means around their 10% and 90% points. Its count includes its share of the bonds, so a formally empty shell has one too.", "What a shell has below the lowest energy that is counted, as in the 2s bands of N, O and F, is left out, so its count can be short.", "Energies are from the valence-band top, and states are counted down to −12 eV, or −17 for Pb 6s. A shell may have gaps between its marks, so its centre is a mean and needn't be a level. Weight in a distant band can pull a mark far out, and the centre too.", "The U lowers the filled states of the shell that it acts on and raises the empty ones, so these figures depend on its size.", "The shares of the highest filled and the lowest empty state are means over any states that are degenerate with them. Those within 0.3 eV can differ, since a flatter band nearby can outweigh that state.", "The rest of the states lies in shells that aren't named, such as most elements' outer s, or in no orbital, as between the atoms. Most metals' empty p shells aren't projected on, so their neighbours' counts and shares take in part of that weight.", "These states are calculated without spin–orbit coupling, which would split Pb 6p.", "The remaining notes are on the crystal's structure and ground state.", "In our tests on oxides, the gap in r²SCAN with a U missed measured ones by 0.5 eV on average, and was about as often too wide as too narrow.", "r²SCAN+U can choose the wrong magnetic order, or give one to a crystal that really has none."], "values": {"filled_shells": {"Pb 6s": {"electrons_per_atom": 1.0, "centre_eV": -7.39, "lower_mark_eV": -8.0, "upper_mark_eV": -3.4}, "Pb 6p": {"electrons_per_atom": 0.9, "centre_eV": -4.11, "lower_mark_eV": -5.0, "upper_mark_eV": -2.1}, "Cr 3d": {"electrons_per_atom": 4.0, "centre_eV": -1.89, "lower_mark_eV": -4.7, "upper_mark_eV": -0.2}, "O 2p": {"electrons_per_atom": 5.0, "centre_eV": -2.82, "lower_mark_eV": -5.0, "upper_mark_eV": -1.2}}, "shares_within_0.3_eV_of_the_valence_band_top_percent": {"Cr 3d": 62, "O 2p": 33, "Pb 6s": 1, "Pb 6p": 1, "the rest": 3}, "shares_within_0.3_eV_of_the_conduction_band_bottom_percent": {"O 2p": 40, "Pb 6s": 20, "Cr 3d": 14, "Pb 6p": 1, "the rest": 24}, "shares_of_the_highest_filled_state_percent": {"Cr 3d": 59, "O 2p": 37, "the rest": 3}, "shares_of_the_lowest_empty_state_percent": {"O 2p": 37, "Cr 3d": 18, "Pb 6s": 17, "Pb 6p": 1, "the rest": 28}}, "structure": {"cell": {"a": 5.988, "b": 6.54, "c": 8.726}, "sites": [["Li", "4e", 0, 0.25, 0.6178], ["Pb", "4a", 0, 0, 0], ["Cr", "4c", 0.25, 0.25, 0.25], ["O", "8h", 0, 0.0436, 0.2461], ["O", "8i", 0.2448, 0.25, 0.02]], "relaxed_in": "r²SCAN+U (U = 1 eV on Cr)", "starting_structure": "a calculated one from the Alexandria database"}, "ground_state": {"method": "r²SCAN+U", "program": "our DFT code", "energy_above_hull_meV_per_atom": 104, "magnetic_order": "antiferromagnetic"}, "run_times": {"this_property": ["Our DFT code, r²SCAN+U single point with density of states (28 atoms, 60 k-points, 630-point k-mesh for the density of states, spin-polarised): 90 s on 16 vCPUs (Intel Xeon)."]}}